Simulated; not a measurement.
{"formula": "Nb5Rh6Cu", "space_group": "Immm", "property": "optical response and colour of a metal", "method": {"name": "r²SCAN", "program": "dft", "known_error": "In our tests on 21 metals, its reflectance near 633 nm missed the measured one by 4 percentage points in the median, but by 19 to 28 in copper, TiN and AuAl₂, and in an earlier test by 38 in VN."}, "notes": ["The spectrum is that of independent particles, without local fields or spin–orbit coupling. The free electrons' damping isn't calculated, but taken as 0.1 eV. The transitions between bands are smeared by 0.1 eV, and their lifetimes, which would smooth peaks and dips, are left out.", "A reflectance is a flat surface's at normal incidence, and the colour is that of its mirror reflection in daylight. They and ε are means over polarisations. The film is free-standing and has that mean ε, and the sunlight is AM1.5G. The sphere is far smaller than the wavelength, and a value for a range is a mean over photon energy.", "The lowest plasmon is taken as the first energy at which ε₁ rises through zero with an ε₂ under 2, or under 5 if that zero is sharp. The strongest peak of energy loss can lie far higher. Over 8 eV ε₁ often grazes zero, so the plasmon can be many eV wide, and another zero could have counted. Its energy hasn't been tested against measurement."], "values": {"unscreened_plasma_energy_of_free_electrons_eV": 3.27, "least_unscreened_plasma_energy_over_polarisations_eV": 2.65, "polarisation_of_plasmon_and_onset": "along a", "lowest_plasmon_eV": 12.14, "interband_onset_eV": null, "reflectance_percent": {"450 nm": 59, "550 nm": 59, "633 nm": 61, "650 nm": 62}, "permittivity_at_633_nm": {"ε1": -0.91, "ε2": 33}, "interband_ε2": {"0.5 eV": 94, "0.75 eV": 74, "1 eV": 66, "1.25 eV": 56, "1.5 eV": 43, "2 eV": 32, "3 eV": 26, "5 eV": 11}, "plasmonic_quality_−ε1/ε2_at_633_nm": 0.03, "colour_CIELAB": {"L*": 82, "a*": 1, "b*": 0, "C*": 1}, "sunlight_absorbed_by_an_opaque_piece_percent": 35, "daylight_through_a_10_nm_film_percent": 14, "width_of_hyperbolic_range_eV": 0.0, "absorption_of_a_small_sphere_in_water_um2_per_um3": {"400 to 700 nm": 9.0, "700 to 1350 nm": 3.2}, "mean_interband_ε2_from_800_to_2500_nm": 64}, "structure": {"cell": {"a": 4.079, "b": 7.393, "c": 12.065}, "sites": [["Nb", "2a", 0, 0, 0], ["Nb", "4i", 0, 0, 0.3294], ["Nb", "4j", 0.5, 0, 0.1496], ["Rh", "4h", 0, 0.228, 0.5], ["Rh", "8l", 0, 0.2619, 0.1671], ["Cu", "2d", 0.5, 0, 0.5]], "relaxed_in": "r²SCAN", "starting_structure": "a calculated one from the Alexandria database"}, "ground_state": {"method": "r²SCAN", "program": "dft", "energy_above_hull_meV_per_atom": 7, "magnetic_order": "none"}, "notes_on_the_results": {"notes": ["The free electrons' plasma energy is 3.27 eV (3.8 along a, 3.3 along b and 2.7 along c). The plasmon is given for light polarised along a, where the crystal conducts best. That polarisation's ε₁ first rises through zero at 0.48 eV, but with an ε₂ of 93 that is too damped to count as a plasmon. The lowest zero that is sharp, or has little loss, is the plasmon at 12.14 eV.", "For light polarised along a, the ε₂ of the transitions between bands is already over 1 at 0.3 eV, the lowest energy that is looked at, so no onset is given. A clear window, in which it stays under 1 just above the plasmon, is looked for only where the plasmon lies under 5 eV.", "At 633 nm, by axis, ε is −7.8 + 37i along a, 4.5 + 28i along b and 0.60 + 33i along c. Depending on the polarisation, it reflects 67% along a, 56% along b and 61% along c, a contrast of 10 points by the unrounded values.", "The absorption of a small sphere of it in water has no strong, clear peak between 0.5 and 5 eV, but rises to 43 μm² per μm³ by 5 eV. The sphere's plasmon needs ε₁ near −3.5 and a small ε₂.", "From 1.45 eV to 3.23 eV, ε₁ is negative for one polarisation and positive for another, and that is the widest of several such stretches. But to count as hyperbolic it has to be larger in size than ε₂ in both, and no such range is 0.05 eV wide. Within that stretch it comes nearest at 2.17 eV, where ε is −6.0 + 31i along a, 5.0 + 25i along b and 1.6 + 33i along c."]}, "run_times": {"this_property": ["r²SCAN single point with independent-particle optics (12 atoms, 324 k-points, 162-point k-mesh for the optics, 205 bands, k·p interpolation between the k-points): 2.6 min on 4 vCPUs (AMD EPYC)."]}}